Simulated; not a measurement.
{"formula": "Sr3WO6", "space_group": "R-3", "property": "point defect", "of": {"defect": "V on W's site", "site": ["W", "3a", 0, 0, 0]}, "method": {"name": "HSE06 supercell at one k-point, with the atoms held where r²SCAN left them after a search in PBEsol, and corrected for its size", "program": "VASP 6.6.1, with our DFT code for the band gap and the permittivities, and pydefect 0.10.1 for the correction", "known_error": "Twelve levels of V to Ni in five semiconductors, none an oxide or halide, lay 0.2 eV too near the valence band on average and up to 0.75."}, "notes": ["Where V has a partly filled d or f shell, its levels are less sure, since its structures and spins come from semilocal functionals, and a hybrid too can misplace such a shell.", "This V has no valence electron left to give once the defect's charge is −1, so at +1 the further holes are on the host's atoms. Only the nearest neighbours are listed, so longer bonds may be left out.", "The remaining notes are on the crystal's structure and ground state.", "In a wide-gap oxide of Ti, V, Nb, Ta, Mo or W, the gap in r²SCAN is typically 0 to 15% below the measured edge of absorption, by our tests."], "caution": "Some of these results are doubtful; see the notes after them.", "values": {"host_band_gap_eV": 4.73, "stable_charges": [1, -1, -2], "further_charges_may_be_stable": true, "transition_levels": [{"charges": "+1/-1", "above_valence_band_eV": 1.58, "below_conduction_band_eV": 3.15}, {"charges": "-1/-2", "above_valence_band_eV": 3.52, "below_conduction_band_eV": 1.21}]}, "structure": {"cell": {"a": 9.828, "c": 11.479}, "sites": [["Sr", "18f", 0.0403, 0.2696, 0.2061], ["W", "3a", 0, 0, 0], ["W", "3b", 0, 0, 0.5], ["O", "18f", 0.0256, 0.1707, 0.9013], ["O", "18f", 0.0259, 0.1764, 0.4071]], "relaxed_in": "r²SCAN", "starting_structure": "a calculated one from the Alexandria database"}, "ground_state": {"method": "r²SCAN", "program": "our DFT code", "energy_above_hull_meV_per_atom": 22, "magnetic_order": "none"}, "notes_on_the_results": {"notes": ["Charges from +3 to −2 were calculated, in a supercell of 60 atoms whose images lie 9.8 Å apart. There, at one mean-value k-point, away from Γ, VASP relaxed 26 defect structures with PBEsol, and then, with r²SCAN, the best at each charge that the defect held. A relaxation stops, often at its first step in the second functional, once it is predicted to gain under 4 meV more in the first or 8 meV in the second, and that gain is counted. One that runs out of steps may have up to 50 meV left. The size correction (after Kumagai and Oba) uses a static permittivity of 11.9 to 13.5 by axis. Of two sites it is on the one that is lowest at a charge of −1, by 0.27 eV in PBEsol. Its other charges were started only there, and on another site its levels may differ.", "VASP then ran HSE06 on five of the defect's structures and on the perfect cell, with the atoms held. Those are the states that were stable in r²SCAN or might become so, with any other spin that lay lowest in PBEsol but that neither of the two could hold, and the hybrid hasn't tested any other charge. The valence-band top is the perfect cell's highest level, moved by r²SCAN's step from its k-point to the true top, and the gap of 4.7 eV is HSE06's by our DFT code. These values leave out spin–orbit coupling, which narrows the ground state's gap by 0.06 eV.", "A charge of +2 isn't counted, since in r²SCAN the last carrier at +2 lies on the host, and is repelled by the defect.", "As the Fermi level rises through the gap, the defect's charge seems to go from +2 to +1, then −1, then −2. (+2/+1) isn't settled, and came out 0.64 eV above the valence-band top and 4.09 eV below the conduction-band bottom. (+1/−1) lies 1.58 eV above the valence-band top and 3.15 eV below the conduction-band bottom. It takes more than one electron at once (negative U), and there the charge 0 lies 0.17 eV higher. (−1/−2) lies 3.52 eV above the valence-band top and 1.21 eV below the conduction-band bottom.", "Counting from the valence-band top, the study from r²SCAN's energies, in the same gap, has (+2/+1) at 0.54 eV; (+1/−1) at 1.40 eV; (−1/−2) at 4.04 eV. Not all of that study's levels are settled.", "At a charge of −1, it has 6 O at 1.90 to 1.94 Å, where W had 6 O at 1.93 Å. At a charge of −2, with one unpaired electron and 95% of the atoms' spin on one V, it has 6 O at 1.96 to 2.00 Å, where W had 6 O at 1.93 Å. At a charge of +1, it has 6 O at 1.75 to 2.13 Å, where W had 6 O at 1.93 Å, and lies 0.4 Å off the site, and 2 O atoms have moved 0.6 to 0.7 Å off their sites, and two O have formed a bond of 1.51 Å. At a charge of +2, with one unpaired electron and 93% of the atoms' spin on two O, it has 4 O at 1.71 to 1.81 Å, where W had 6 O at 1.93 Å (of which 2 O are now 2.24 to 2.48 Å away), and lies 0.5 Å off the site, and one O atom has moved 1.0 Å off its site, and two O have formed a bond of 1.34 Å.", "At a charge of +2, HSE06 leaves a force of 0.8 eV/Å, net of any in the perfect cell, on an atom, so that state might gain up to some tenths of an eV by relaxing.", "In the study in r²SCAN, the last electron at a charge of −2 is bound hardly more deeply, if at all, than one that traps itself in the perfect crystal, which gains 0.57 eV with its self-interaction avoided. So it may belong or pass to the host, and that charge may not be stable. In such a compound of W, HSE06's gap may be too wide as well as too narrow, and the levels' depths err with it.", "The remaining notes are on the crystal's structure and ground state.", "The crystal lies 22 meV per atom above another structure of this formula, one from the Materials Project in space group P1."]}, "run_times": {"this_property": ["Our DFT code, r²SCAN single point (20 atoms, 32 k-points): 9 s on 4 vCPUs (Intel Xeon).", "Our DFT code, HSE06 single point with band energies (20 atoms, 3×3×3 k-mesh, bands at 1 k-point): 35 s on 16 vCPUs (AMD EPYC).", "Our DFT code, r²SCAN single point with band energies (20 atoms, 54 k-points, bands at 4 k-points): 16 s on 4 vCPUs (Intel Xeon).", "Our DFT code, r²SCAN DFPT Γ-point phonons, permittivity and Born charges with their ground state (20 atoms, 32 k-points, further k-points of its own for the field's response): 34 s on 16 vCPUs (AMD EPYC).", "pydefect, finite-size charge corrections, 32 runs: 2 to 4 s each on 4 vCPUs, summing to 67 s.", "Its runs, timed or not, include those on the perfect crystal, and the semilocal search for the defect's structures."]}}